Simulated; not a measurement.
{"formula": "Li4MgBr6", "space_group": "Cc", "property": "orbital make-up of the electronic states", "method": {"name": "r²SCAN+rVV10, with Löwdin's projections of the states", "program": "our DFT code", "known_error": "In our tests on 61 crystals, our DFT code and VASP agreed within 0.05 eV on a centre and 1 point on a share nine times in ten, but another choice of orbitals often changes a share by 10 to 60% of itself, and typically moves a centre by 0.1 eV, or by 0.3 for an early metal's d and 0.7 for a metal's p."}, "notes": ["Our DFT code projects the states on free atoms' orbitals, made orthogonal by Löwdin's method, and our own script averages over energy, so counts and shares are approximate.", "A shell's centre is the mean energy of the middle 80% of its filled states, over all its element's atoms, and its marks are the means around their 10% and 90% points. Its count includes its share of the bonds, so a formally empty shell has one too.", "Energies are from the valence-band top, and states are counted down to −17 eV. A shell may have gaps between its marks, so its centre is a mean and needn't be a level. Weight in a distant band can pull a mark far out, and the centre too.", "The shares of the highest filled and the lowest empty state are means over any states that are degenerate with them. Those within 0.3 eV can differ, since a flatter band nearby can outweigh that state.", "These states are calculated without spin–orbit coupling, which would split Br 4p.", "The remaining notes are on the crystal's structure and ground state.", "The gap of a halide in r²SCAN+rVV10 is typically 25 to 35% too narrow, by our tests."], "caution": "Some of these results are doubtful; see the notes after them.", "values": {"filled_shells": {"Br 4p": {"electrons_per_atom": 5.7, "centre_eV": -1.16, "lower_mark_eV": -2.3, "upper_mark_eV": -0.2}}, "shares_within_0.3_eV_of_the_valence_band_top_percent": {"Br 4p": 99, "the rest": 1}, "shares_within_0.3_eV_of_the_conduction_band_bottom_percent": {"Br 4p": 6, "the rest": 94}, "shares_of_the_highest_filled_state_percent": {"Br 4p": 99, "the rest": 1}, "shares_of_the_lowest_empty_state_percent": {"Br 4p": 3, "the rest": 97}}, "structure": {"cell": {"a": 12.126, "b": 7.337, "c": 13.298, "beta": 103.51}, "sites": [["Li", "4a", 0, 0.0575, 0], ["Li", "4a", 0.1149, 0.2339, 0.7849], ["Li", "4a", 0.1513, 0.4139, 0.4912], ["Li", "4a", 0.3342, 0.2068, 0.1527], ["Mg", "4a", 0.4223, 0.2359, 0.7349], ["Br", "4a", 0.0153, 0.2532, 0.5772], ["Br", "4a", 0.1127, 0.406, 0.2934], ["Br", "4a", 0.1703, 0.249, 1.0071], ["Br", "4a", 0.2855, 0.0258, 0.7858], ["Br", "4a", 0.3461, 0.256, 0.5444], ["Br", "4a", 0.4284, 0.4447, 0.3025]], "relaxed_in": "r²SCAN+rVV10", "starting_structure": "a calculated one from the Alexandria database"}, "ground_state": {"method": "r²SCAN+rVV10", "program": "our DFT code", "energy_above_hull_meV_per_atom": 76, "magnetic_order": "none"}, "notes_on_the_results": {"notes": ["The rest of the states lies in shells that aren't named, such as most elements' outer s, or in no orbital, as between the atoms. At the conduction-band bottom it is so large that the named shells are a poor description. Most metals' empty p shells aren't projected on, so their neighbours' counts and shares take in part of that weight.", "The remaining notes are on the crystal's structure and ground state.", "The crystal's relaxation moved far from the starting structure."]}, "run_times": {"this_property": ["Our DFT code, r²SCAN+rVV10 single point with density of states (22 atoms, 48 k-points, 405-point k-mesh for the density of states): 90 s on 16 vCPUs (Intel Xeon)."]}}